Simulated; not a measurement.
{"material": "amorphous As₂₉Ge₂₆S₂₈.₄Se₁₆.₆", "family": "chalcogenide glasses", "design": {"Ge": 26, "As": 29, "Sb": 0, "Si": 0, "Ga": 0, "chalcogens": {"S": 63, "Se": 37}}, "nominal_atomic_percent": {"As": 29, "Ge": 26, "S": 28.35, "Se": 16.65}, "method": "A learned potential (a NEP fitted to r²SCAN-D3) cooled 16 melts of about 400 atoms from 1400 K at 0.5 K/ps in LAMMPS. The melts were cooled under 0.1 GPa, which was then released. The densities and neighbours are the potential's, at 300 K, over the 16 that stayed amorphous. The mean coordination counts an atom's neighbours, which lie within 1.18 times the sum of the covalent radii. The neighbours are counted in the same way. The rest are means over small cells, which the potential quenched faster. r²SCAN-D3 in the DFT code relaxed the atoms without spin, in a cell whose volume the potential had set, and HSE06 was run on the result. A gap lies between a cell's highest filled and lowest empty levels at Γ. The gap without tail states leaves about four orbitals per hundred atoms out of each band. The formation energy is from the elements' crystals, with no correction. The quench is many orders of magnitude faster than any real melt's, and the glass has no hydrogen or pores, so a deposited film may be denser or lighter. This composition may crystallise or unmix when it is really melted. In tests r²SCAN-D3 lowered the potential's resting cells by 20 to 75 meV/atom, so the potential's structures are approximate.", "check_against_measurements": {"summary": "This method's density was compared with 44 bulk chalcogenide glasses. It was 5% low on average and 12% low at worst, and a change between any two was off by 4.4% (root mean square). Between like glasses of one series it did no better than keeping the volume of an atom constant. The error follows the composition, for a reason that is unchecked. Ge–As–Se glasses with at most 25% Ge and at least 60% Se were 6 to 10% too light and GeS₂ 12%, while selenides with 33 to 40% Ge were within 2%, glasses with Ga within about 3%, and tellurides 0 to 5% too light. The number density is the same quantity over the known mean mass, so it has the same errors. No deposited film was compared, and nor was any gap, formation energy or coordination number.", "properties": {"density": {"bar": "met", "least_change_taken_as_resolved": "13%"}, "number density": {"bar": "met", "least_change_taken_as_resolved": "13%"}}}, "density_g_per_cm3": {"mean": 3.821, "standard_error": 0.01}, "atoms_per_nm3": {"mean": 36.616, "standard_error": 0.098}, "mean_coordination": {"mean": 2.807, "standard_error": 0.002}, "formation_energy_ev_per_atom": {"mean": -0.098, "standard_error": 0.004}, "r2scan_gap_ev": {"mean": 0.824, "standard_error": 0.083}, "r2scan_gap_without_tail_states_ev": {"mean": 1.553, "standard_error": 0.045}, "hse06_gap_ev": {"mean": 1.196, "standard_error": 0.087}, "hse06_gap_without_tail_states_ev": {"mean": 2.008, "standard_error": 0.052}, "each_glass_density_g_per_cm3": [3.83, 3.804, 3.876, 3.892, 3.787, 3.789, 3.834, 3.836, 3.748, 3.765, 3.804, 3.856, 3.859, 3.804, 3.791, 3.868], "neighbours": {"As": {"As": {"number": 1.814, "distance_angstrom": 2.507}, "Ge": {"number": 0.65, "distance_angstrom": 2.496}, "S": {"number": 0.288, "distance_angstrom": 2.277}, "Se": {"number": 0.286, "distance_angstrom": 2.432}}, "Ge": {"As": {"number": 0.725, "distance_angstrom": 2.496}, "Ge": {"number": 0.222, "distance_angstrom": 2.546}, "S": {"number": 1.898, "distance_angstrom": 2.267}, "Se": {"number": 1.011, "distance_angstrom": 2.407}}, "S": {"As": {"number": 0.295, "distance_angstrom": 2.277}, "Ge": {"number": 1.741, "distance_angstrom": 2.267}, "S": {"number": 0.001, "distance_angstrom": 2.067}}, "Se": {"As": {"number": 0.497, "distance_angstrom": 2.432}, "Ge": {"number": 1.579, "distance_angstrom": 2.407}}}, "small_cells": {"asked": 6, "relaxed": 6, "with_hse06": 6, "whose_relaxation_ended_early": 0, "with_crystalline_order": 0}, "run_times": ["a learned potential's quench at 0.5 K/ps in LAMMPS, 4 melts to a run, 4 runs (399 to 400 atoms): 7,908 to 7,999 s each on 4 vCPUs (AMD EPYC).", "a learned potential's quench of 6 small cells in LAMMPS (82 atoms): 294 s on 4 vCPUs (AMD EPYC).", "r²SCAN-D3 relaxation, 6 runs (77 to 82 atoms): 85 to 122 s each on 16 vCPUs (AMD EPYC).", "r²SCAN-D3 single point, 6 runs (77 to 82 atoms): 7 to 37 s each on 16 vCPUs (AMD EPYC, Intel Xeon).", "HSE06 single point, 6 runs (77 to 82 atoms): 21 to 79 s each on 16 vCPUs (AMD EPYC, Intel Xeon)."]}